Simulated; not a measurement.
{"capacitor": "A film of wurtzite AlN (0001), 8 cation planes thick, at the polar bulk's lattice, between WSi₂(110) electrodes", "model": "It's a periodic stack at 0 K, which starts as one domain with abrupt, coherent interfaces, though the search may move their outermost anions. One slab of the electrode joins the film's top to the next image's bottom, which shorts the capacitor. The cell's area is 74.9 Å², each plane has 9 of the film's cations, and the electrodes are strained onto it. Unless a change is named, the film starts stoichiometric, in whole bilayers. Polarisation is counted from the flat, layered form's, so it points to the metal-polar face.", "method": "Plane-wave PAW DFT in VASP 6.6.1 at 520 eV, with 2 irreducible k-points, Gaussian smearing of 0.15 eV and no spin. For each face the learned potential PET-MAD proposed structures, from a basin-hopping search of the registry and the outermost atoms' places, at one orientation of the electrode. Where it found several low ones, they were ranked by three DFT steps each, in a film of 6 cation planes whose middle was held as in the bulk. The whole stack's atoms and its third cell vector were then relaxed in r²SCAN+rVV10, with PET-MAD proposing the steps. Every other method is a single point on that structure. A barrier is the distance from the Fermi level to the film's band edge, extrapolated to its outermost cations along the straight line of the electrostatic potential at its middle's atoms, whose slope is the field. In a polar (001) fluorite that line is fitted with a tail from each face, which falls to 31% a plane, so its field is the one that the middle would have without the faces' distortions. r²SCAN+rVV10's edges are those of a crystal that repeats the film's middle, on a Γ-centred mesh and without spin–orbit coupling. Each other method's edges are those, moved by its difference from r²SCAN+rVV10 in the bulk. r²SCAN+rVV10, PBEsol, LDA and RPBE, whose gaps are too small, are each self-consistent in the whole stack, as is TASK, whose gap is wider. The values with HSE06's edges keep r²SCAN+rVV10's potential and Fermi level in the stack. The polarisation is the Berry phase of the crystal that repeats the middle, and the displacement field adds the electrons' response to the film's field, by PBEsol's optical permittivity. A layer's offset is null where it lacks a fifth or more of the bulk's anions. A contact is a pair within 1.2 times the sum of its covalent radii, and isn't a bond where anions lie between two metals.", "known_errors": "These ideal interfaces miss our marks against measured ones, which are rough, oxidised and full of defects. Our 52 barriers with HSE06's edges are a mean of 0.6 eV (28%) off, counting three that we couldn't calculate as wholly wrong, and their changes between electrodes 0.47 eV (94%), with 71% of signs right. In GaN the Fermi level always came out too near the valence band, by up to 1.2 eV. In our own tests, HSE06 in the whole stack differed from its edges alone by a mean of 0.15 eV, and by up to 0.7 (25%). An electrode twice as thick moved two stacks' barriers by up to 0.07 eV (3%), and Quantum ESPRESSO matched VASP's PBEsol barriers to a mean of 0.01 eV (under 1%). The barriers' changes on switching also miss our mark. Eight are a mean of 0.7 eV (130%) from measured ones, which is worse than guessing no change. SrRuO₃'s screening length on BaTiO₃ is 2.1 and 3.4 times two measured ones. An electrode twice as thick moved two stacks' changes by 0.05 eV (14 and 10%). Faces of nearly the same energy can have very different barriers, and the search can miss a lower one. Between HfO₂, Hf₀.₅Zr₀.₅O₂ and ZrO₂ on one electrode, beyond the usual shift between those films, 30% of the barriers differed by over 0.25 eV (14% of their mean), and the worst by 2.5 eV, which can reverse the change on switching. So such a difference may come from the face that was found, and not from the film or electrode.", "numerical_checks": "The relaxation took 14 DFT points, and left a largest force of 0.023 eV/Å. A single point with spin ended with no moment over 0.05 µB. A finer k-mesh moves PBEsol's barriers by up to 0.020 eV (0.5% of its gap), and the voltage across the film from 0.311 to 0.317 V (by 2%).", "the_film's_bulk": {"lattice": "stress-free", "atoms_in_its_cell": 4, "that_cell's_r²SCAN+rVV10_edges_A": [3.101, 3.101, 4.968], "angles_deg": [90.0, 90.0, 120.0], "gaps_eV": {"r²SCAN+rVV10": 4.93, "PBEsol": 4.22, "LDA": 4.32, "RPBE": 4.34, "TASK": 6.01, "HSE06": 5.67}, "the_polar_phase's_r²SCAN+rVV10_polarisation_across_the_film_uC_per_cm2": 135.2, "its_PBEsol_optical_permittivity": 4.7}, "the_electrodes": {"crystal": "tetragonal WSi₂", "face": "WSi₂(110)", "r²SCAN+rVV10_bulk_a_b_c_A": [3.205, 3.205, 7.793], "principal_strains_to_fit_the_film_percent": [3.4, 2.6], "atomic_planes": 5, "atoms_in_its_first_plane": {"W": 4, "Si": 8}}, "on_switching": {"about": "The downward state is the upward one inverted. Each polarity has its own lowest interfaces, so these include any change in their bonding or registry, which a real electrode may not follow. The effective screening length is ε₀ times the barrier's change over the displacement field's, and is negative where that bonding outweighs the imperfect screening.", "either_electrode": {"electron_barrier_with_the_polarisation_pointing_away_less_towards_it_eV": {"r²SCAN+rVV10": -0.32, "PBEsol": -0.31, "LDA": -0.29, "RPBE": -0.32, "TASK": -0.34, "the_methods_agree_in_sign": "yes", "PBEsol_on_a_finer_k-mesh": -0.32}, "r²SCAN+rVV10_effective_screening_length_A": -0.01}}, "polarised_upwards": {"outcome": "It stays polar, with 101% of the bulk's polarisation across its middle.", "between_the_outermost_cation_planes_A": 17.44, "barriers_at_the_bottom_and_top_eV": {"HSE06's edges on r²SCAN+rVV10's line-up": {"for_electrons": [2.78, 3.1], "for_holes": [2.9, 2.58]}, "r²SCAN+rVV10": {"for_electrons": [2.69, 3.01], "for_holes": [2.25, 1.93]}, "PBEsol": {"for_electrons": [2.2, 2.51], "for_holes": [2.03, 1.72]}, "LDA": {"for_electrons": [2.3, 2.58], "for_holes": [2.03, 1.74]}, "RPBE": {"for_electrons": [2.29, 2.61], "for_holes": [2.06, 1.73]}, "TASK": {"for_electrons": [3.5, 3.84], "for_holes": [2.51, 2.17]}, "PBEsol_on_a_finer_k-mesh": {"for_electrons": [2.21, 2.53], "for_holes": [2.01, 1.7]}}, "upward_field_in_the_film_MV_per_cm": {"r²SCAN+rVV10": 1.8, "PBEsol": 1.8, "LDA": 1.7, "RPBE": 1.8, "TASK": 2.0}, "r²SCAN+rVV10_in_the_middle": {"upward_polarisation_of_its_structure_at_no_field_uC_per_cm2": 136.0, "upward_displacement_field_uC_per_cm2": 136.8, "strain_across_the_film_percent": 0.1}, "r²SCAN+rVV10_cation_planes_from_the_bottom": {"height_A": [0.0, 2.49, 4.98, 7.46, 9.95, 12.44, 14.92, 17.44], "cations'_offset_above_their_layer's_anions_A": [0.57, 0.59, 0.59, 0.59, 0.59, 0.59, 0.59, 0.62], "that_offset_in_the_bulk_A": [0.59, 0.59, 0.59, 0.59, 0.59, 0.59, 0.59, 0.59], "states_at_the_Fermi_level_per_eV_and_cation": [0.0066, 0.00049, 5e-05, 1e-05, 3.3e-05, 0.00044, 0.0046, 0.016], "cations'_mean_Bader_charge_e": [2.39, 2.4, 2.4, 2.4, 2.4, 2.4, 2.4, 2.27]}, "r²SCAN+rVV10_interfaces": {"bottom": {"outermost_cations_to_the_electrode's_first_plane_A": 2.7, "that_plane's_buckling_A": 1.18, "outermost_non-metals'_heights_beyond_those_cations_A": {"N": [0.33, 0.43, 0.51, 0.56, 0.59, 0.62, 0.63, 0.75, 0.76]}, "contacts_from_the_film_to_the_electrode": [{"pair": "N–Si", "per_nm2": 5.3, "shortest_and_mean_A": [1.77, 1.82]}, {"pair": "N–W", "per_nm2": 6.7, "shortest_and_mean_A": [2.32, 2.44]}, {"pair": "Al–Si", "per_nm2": 1.3, "shortest_and_mean_A": [2.71, 2.71]}, {"pair": "Al–W", "per_nm2": 6.7, "shortest_and_mean_A": [3.06, 3.19]}], "Bader_charge_of_the_electrode's_nearer_half_e_per_nm2": 5.11, "outermost_non-metals'_mean_Bader_charges_e": {"N": -2.27}, "search": "PET-MAD relaxed 192 structures, and DFT tried 3. In J/m² over the chosen one they had 0.00, 0.12, 0.23 in r²SCAN+rVV10, roughly, and 0.00, 0.21, 0.24 on PET-MAD."}, "top": {"outermost_cations_to_the_electrode's_first_plane_A": 2.52, "that_plane's_buckling_A": 0.3, "outermost_non-metals'_heights_beyond_those_cations_A": {"N": [-0.7, -0.69, -0.65, -0.64, -0.62, -0.59, -0.59, -0.58, -0.55]}, "contacts_from_the_film_to_the_electrode": [{"pair": "Al–Si", "per_nm2": 8.0, "shortest_and_mean_A": [2.51, 2.69]}, {"pair": "Al–W", "per_nm2": 10.7, "shortest_and_mean_A": [2.68, 3.01]}], "Bader_charge_of_the_electrode's_nearer_half_e_per_nm2": -5.17, "outermost_non-metals'_mean_Bader_charges_e": {"N": -2.39}, "search": "PET-MAD relaxed 192 structures, and DFT tried 2. In J/m² over the chosen one they had 0.00, 0.01 in r²SCAN+rVV10, roughly, and 0.00, 0.05 on PET-MAD."}}, "r²SCAN+rVV10_structure": {"formula": "Al72N72W20Si40", "cell_A": [[9.302, 0.0, 0.0], [-4.651, 8.056, 0.0], [-0.267, 0.528, 31.744]], "only_these_atoms_are_printed": "those from 0.7 Å inside the outermost cations' planes to 3.7 Å outside", "atoms_x_y_z_A": "Si 0.30 5.06 -3.23; Si 4.52 4.60 -3.05; Si 4.57 2.02 -2.98; W 2.33 3.41 -2.93; W 4.53 7.11 -2.87; W 6.76 3.37 -2.87; Si -2.36 6.08 -2.81; W -0.26 7.46 -2.75; Si 2.08 6.35 -2.35; Si 1.30 1.11 -2.32; Si 7.88 1.10 -2.23; Si -0.09 3.15 -2.05; N -1.46 6.32 -0.76; N 4.67 0.80 -0.75; N 3.08 3.57 -0.63; N 6.27 3.58 -0.62; N 4.69 6.35 -0.59; N 1.66 6.26 -0.56; N 1.57 0.93 -0.51; N 7.74 0.93 -0.43; N 0.01 3.55 -0.33; Al 4.68 2.67 -0.16; Al -3.06 5.39 -0.12; Al 3.12 0.01 -0.03; Al 0.04 5.40 -0.02; Al 3.21 5.34 -0.01; Al 1.55 8.06 0.02; Al 0.02 0.00 0.06; Al 1.63 2.71 0.10; Al 7.70 2.71 0.16; N 1.59 2.68 16.75; N 3.14 5.39 16.75; N 0.04 0.01 16.79; N 6.25 0.02 16.80; N 3.13 0.02 16.82; N -3.06 5.42 16.85; N 0.04 5.39 16.85; N -1.47 2.70 16.86; N 4.67 2.71 16.89; Al 1.57 0.92 17.35; Al 1.61 6.27 17.39; Al 4.65 6.28 17.41; Al 7.80 0.89 17.44; Al 0.11 3.59 17.46; Al 3.08 3.63 17.46; Al -1.49 6.30 17.49; Al 4.70 0.89 17.49; Al 6.26 3.61 17.51; Si 6.53 1.25 19.86; Si 1.94 6.57 19.86; Si 4.29 5.19 19.86; Si 4.28 2.52 19.94; W 4.29 7.93 19.94; Si 1.95 1.23 19.94; Si -0.38 2.53 19.96; Si -0.44 5.23 19.98; Si -2.67 6.51 20.00; W 1.93 3.87 20.02; W -0.41 7.90 20.07; W 6.60 3.87 20.15"}}, "notes_on_the_results": {"doubts": ["In this stack, the bottom electrode's plane 1, counted from the film, rearranged, with atoms 0.7 Å (rms) from its crystal's sites."]}, "run_times": ["r²SCAN+rVV10 relaxation of the film's bulk crystal in VASP (4 atoms): 126 s on 32 vCPUs (AMD EPYC).", "r²SCAN+rVV10, PBEsol, LDA, RPBE, TASK band edges of the film's bulk crystal in VASP (4 atoms): 22 s on 32 vCPUs (AMD EPYC).", "HSE06 band edges of the film's bulk crystal in VASP (4 atoms): 49 s on 32 vCPUs (AMD EPYC).", "r²SCAN+rVV10 Berry phases and PBEsol optical permittivity of the film's bulk crystal in VASP (4 atoms): 206 s on 32 vCPUs (Intel Xeon).", "r²SCAN+rVV10 relaxation of an electrode's bulk crystal in VASP (6 atoms): 1,018 s on 16 vCPUs (AMD EPYC).", "search for an interface's structure with the learned potential PET-MAD, 2 runs (132 atoms): 613 to 901 s each on 32 vCPUs (AMD EPYC, Intel Xeon).", "first relaxation of a capacitor with the learned potential PET-MAD, 5 runs (168 to 204 atoms): 23 to 46 s each on 8 vCPUs (AMD EPYC, Intel Xeon).", "r²SCAN+rVV10 relaxation of a capacitor in VASP, with steps from PET-MAD, 6 runs (168 to 204 atoms): 858 to 3,271 s each on 32 vCPUs (AMD EPYC, Intel Xeon).", "r²SCAN+rVV10 single point of a capacitor in VASP, with Bader charges by critic2 (204 atoms): 885 s on 32 vCPUs (AMD EPYC).", "PBEsol, LDA, RPBE single points of a capacitor in VASP (204 atoms): 638 s on 32 vCPUs (AMD EPYC).", "PBEsol single point of a capacitor in VASP (204 atoms): 703 s on 32 vCPUs (AMD EPYC).", "r²SCAN+rVV10 single point of a capacitor with spin in VASP (204 atoms): 1,526 s on 32 vCPUs (AMD EPYC).", "TASK single point of a capacitor in VASP (204 atoms): 619 s on 32 vCPUs (AMD EPYC).", "r²SCAN+rVV10 band edges and Berry phase of a crystal that repeats the film's middle in VASP (4 atoms): 45 s on 32 vCPUs (AMD EPYC)."]}